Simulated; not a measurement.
{"formula": "Sr2Bi2O2S3", "space_group": "C2/m", "property": "point defect", "of": {"defect": "O on S's site", "site": ["S", "4i", 0.3705, 0, 0.2865]}, "method": {"name": "HSE06 supercell at one k-point, with the atoms held where r²SCAN left them after a search in PBEsol, and corrected for its size", "program": "VASP 6.6.1, with our DFT code for the band gap and the permittivities, and pydefect 0.10.1 for the correction"}, "notes": ["An electron that might trap itself beside it wasn't sought. Only the nearest neighbours are listed, so longer bonds may be left out.", "The remaining notes are on the crystal's structure and ground state.", "Without spin–orbit coupling, the gap in r²SCAN of a compound of Pb, Bi or Po can be far wider than the real one, as it is in PbTe and Bi₂Te₃.", "With spin–orbit coupling a gap in r²SCAN is usually too narrow, so it needn't be nearer the real one than the gap without."], "structure": {"cell": {"a": 13.143, "b": 3.981, "c": 9.514, "beta": 124.19}, "sites": [["Sr", "4i", 0.0981, 0, 0.3913], ["Bi", "4i", 0.3079, 0, 0.8642], ["O", "4i", 0.313, 0, 0.6509], ["S", "2a", 0, 0, 0], ["S", "4i", 0.3705, 0, 0.2865]], "relaxed_in": "r²SCAN", "starting_structure": "a calculated one, made by putting other elements into a structure from the Materials Project or the Crystallography Open Database and relaxing it with the learned potential PET-OMat"}, "values": {"host_band_gap_eV": 2.08, "stable_charges": [0], "transition_levels": []}, "ground_state": {"method": "r²SCAN", "program": "our DFT code", "energy_above_hull_meV_per_atom": 0, "magnetic_order": "none"}, "notes_on_the_results": {"notes": ["Charges from +2 to −2 were calculated, in a supercell of 54 atoms whose images lie 10.0 Å apart. There, at one mean-value k-point, away from Γ, VASP relaxed 17 defect structures with PBEsol, and then, with r²SCAN, the best at each charge that the defect held. A relaxation stops, often at its first step in the second functional, once it is predicted to gain under 4 meV more in the first or 8 meV in the second, and that gain is counted. One that runs out of steps may have up to 50 meV left. The size correction (after Kumagai and Oba) uses a static permittivity of 12 to 109 by axis. Of two sites it is on the one that is lowest at a charge of 0, by 0.09 eV in PBEsol. Its other charges were started only there, and on another site its levels may differ.", "VASP then ran HSE06 on one of the defect's structures and on the perfect cell, with the atoms held. Those are the states that were stable in r²SCAN or might become so, and the hybrid hasn't tested any other charge. The valence-band top is the perfect cell's highest level, moved by r²SCAN's step from its k-point to the true top, and the gap of 2.1 eV is HSE06's by our DFT code. These values leave out spin–orbit coupling, which narrows the ground state's gap by 0.47 eV.", "The defect is neutral at every Fermi level, with no level found in the gap. No positive state was found to be stable in the gap. No negative state was found to be stable in the gap.", "Counting from the valence-band top, the study from r²SCAN's energies, in the same gap, has no level in the gap.", "At a charge of 0, it has 2 Bi at 2.20 Å, where S had 2 Bi at 2.78 Å and 4 Sr at 3.25 to 3.48 Å (of which 4 Sr are now 3.73 to 3.83 Å away), and lies 0.6 Å off the site."], "on_the_method": {"known_error": "This sort of defect wasn't checked systematically, but donors' levels deeper than 0.1 eV were 0.3 eV from measured ones on average, and anion vacancies' 0.5 eV."}}, "run_times": {"this_property": ["Our DFT code, r²SCAN single point (9 atoms, 48 k-points): 7 s on 4 vCPUs (AMD EPYC).", "Our DFT code, HSE06 single point with band energies (9 atoms, 54 k-points, bands at 4 k-points): 1.7 min on 16 vCPUs (Intel Xeon).", "Our DFT code, r²SCAN single point with band energies (9 atoms, 108 k-points, bands at 4 k-points): 9 s on 4 vCPUs (Intel Xeon 6975P-C).", "Our DFT code, r²SCAN DFPT Γ-point phonons, permittivity and Born charges with their ground state (9 atoms, 81 k-points, further k-points of its own for the field's response): 54 s on 16 vCPUs (AMD EPYC).", "Our DFT code, r²SCAN DFPT Γ-point phonons with their ground state (9 atoms, 300 k-points): 41 s on 16 vCPUs (AMD EPYC).", "pydefect, finite-size charge corrections, 14 runs: 2 to 3 s each on 4 vCPUs, summing to 32 s.", "Its runs, timed or not, include those on the perfect crystal, and the semilocal search for the defect's structures."]}}